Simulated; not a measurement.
{"formula": "ZnHf4N2S", "space_group": "P-6m2", "property": "band gap", "method": {"name": "HSE06, without phonons or spin–orbit coupling, but for the values that name the coupling", "program": "dft", "known_error": "In our tests HSE06 closed several narrow gaps, of up to 0.3 eV, and an optical one of 0.75 eV. A zero can also be false where the real crystal has a lower symmetry."}, "notes": ["The calculation keeps the crystal's symmetry, so it could miss a gap that needs orbitals or charges to order, or atoms to pair."], "structure": {"cell": {"a": 3.269, "c": 12.855}, "sites": [["Zn", "1a", 0, 0, 0], ["Hf", "2g", 0, 0, 0.3602], ["Hf", "2h", "1/3", "2/3", 0.1697], ["N", "2i", "2/3", "1/3", 0.2614], ["S", "1d", "1/3", "2/3", 0.5]], "relaxed_in": "r²SCAN", "starting_structure": "a calculated one from the Open Quantum Materials Database"}, "values": {"band_gap_eV": 0.0, "band_gap_with_spin_orbit_eV": 0.0}, "ground_state": {"method": "r²SCAN", "program": "dft", "energy_above_hull_meV_per_atom": 113, "band_gap_eV": 0.0, "band_gap_with_spin_orbit_eV": 0.0, "magnetic_order": "none"}, "notes_on_the_results": {"notes": ["When HSE06 is made self-consistent with spin–orbit coupling, any gap is still under 0.05 eV."]}, "run_times": {"this_property": ["HSE06 single point with band energies (8 atoms, 192 k-points, bands at 11 k-points): 97 s on 16 vCPUs (Intel Xeon).", "HSE06+SOC single point with band energies (8 atoms, 192 k-points, bands at 3 k-points): 7.8 min on 32 vCPUs (Intel Xeon).", "Together these used 4.6 vCPU-hours."]}}